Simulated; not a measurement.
{"material": "amorphous Ge₂₂Si₁₄Se₅₂Te₁₂", "family": "infrared chalcogenide glasses", "design": {"base": "Se", "second": "Si", "second_percent": 14, "third": "Te", "third_percent": 12, "fourth": "Ge", "fourth_percent": 22}, "nominal_atomic_percent": {"Ge": 22.0, "Se": 52.0, "Si": 14.0, "Te": 12.0}, "method": "One cell of this glass, which learned potentials quenched from the melt and DFT then relaxed. One cell's values scatter about the glass's. The melts were cooled under a load, which was chosen to bring six trial glasses near their measured densities. So fast a quench leaves more disorder than a real glass has, and the composition may really crystallise or unmix. VASP then calculated the cells in r²SCAN+rVV10 at one k-point, without spin. A cell counts as relaxed if no force is over 0.15 eV/Å. A learned potential proposes how the ions follow a strain or a field, and directions in which it slides are pinned. That can leave one cell's modulus a fifth too high. The moduli are Voigt's averages, an upper bound. Neighbours are counted within 0.4 Å of the sum of their covalent radii but not across four-membered rings, and their means are over the atoms. The mean bond length averages each kind of bond's median. The formation energy is from the elements' crystals and molecules, whose runs had their own cutoff and k-meshes, with no correction. The electrons' responses are plain r²SCAN's. The spectrum is of independent electrons on a finer mesh, with the empty bands raised by HSE06's shift. Tauc's line is fitted where α is 100,000 to 400,000 per cm. The index is at 1550 nm, from that spectrum alone. The index leaves out the defects' absorption, below the Tauc gap or under 0.25 eV in r²SCAN. A nearly gapless cell's index can be a fifth from the others'.", "check_against_measurements": {"summary": "Against measurements on chalcogenide films and glasses, this method's mean error, and its root-mean-square error in a change, were: density 3% low and 4% (32 cases, and 1 with no value); Young's modulus 14% low and 20% (32 cases); index 7% high and 11% (18 cases); dielectric constant κ 4% high and 24% (8 cases, and 2 with no value); Tauc gap 22% low and 29% (27 cases). Over amorphous materials of all sorts, they were 1% high and 2% for 50 bond lengths, and 1% high and 13% for 53 coordination numbers. Between like materials the Tauc gap did no better than predicting no change. There were too few cases to judge dielectric constant κ. No formation energy or thermal conductivity was compared.", "properties": {"density": {"bar": "met", "least_change_taken_as_resolved": "10%"}, "Young's modulus": {"bar": "missed, with an error in a change of 20%, against a bar of 13% and 44% for predicting no change", "least_change_taken_as_resolved": "22%"}, "refractive index": {"bar": "missed, with an error in a change of 11%, against a bar of 3.5% and 22% for predicting no change", "least_change_taken_as_resolved": "13%"}, "mean bond length": {"bar": "missed, with an error in a change of 2.7% among films, against a bar of 2% and 22% for predicting no change", "least_change_taken_as_resolved": "4%"}, "mean coordination number": {"bar": "missed, with an error in a change of 13% (15% among films), against a bar of 10% and 69% for predicting no change", "least_change_taken_as_resolved": "17%"}}, "failed": {"Tauc gap, between like materials": "an error in a change of 29%, against a bar of 9% and 24% for predicting no change"}}, "atoms_in_the_cell": {"Ge": 22, "Se": 52, "Si": 14, "Te": 12}, "density_g_per_cm3": 4.124, "youngs_modulus_gpa": 16.39, "mean_coordination": 2.7, "mean_bond_length_angstrom": 2.405, "formation_energy_ev_per_atom": -0.232, "static_dielectric_constant": 10.016, "refractive_index": 2.629, "tauc_gap_ev": 1.321, "bulk_modulus_gpa": 14.636, "shear_modulus_gpa": 6.24, "electronic_dielectric_constant": 6.891, "hse06_gap_between_levels_at_gamma_ev": 0.828, "failures": [], "structure_from_the_learned_potential": {"cubic_cell_side_angstrom": 14.481, "positions_angstrom": {"Ge": [[0.442, 11.992, 8.127], [6.349, 11.181, 12.861], [10.861, 2.423, 13.11], [5.128, 7.625, 7.876], [1.57, 10.145, 5.046], [11.938, 0.508, 10.79], [6.299, 4.491, 13.612], [10.322, 13.762, 3.437], [14.341, 9.858, 13.861], [4.599, 3.854, 4.345], [3.932, 0.84, 12.362], [0.801, 13.879, 13.83], [12.8, 1.157, 2.112], [12.316, 12.208, 8.213], [8.715, 12.075, 1.002], [0.675, 12.673, 11.582], [12.96, 8.494, 2.741], [5.642, 10.605, 2.002], [5.813, 3.198, 10.612], [7.177, 13.1, 4.101], [5.137, 3.721, 6.778], [0.663, 6.61, 12.777]], "Se": [[7.999, 5.594, 0.428], [3.483, 5.92, 4.016], [0.828, 1.675, 5.871], [7.325, 7.395, 8.79], [6.807, 0.684, 5.254], [11.427, 1.157, 8.565], [6.452, 8.856, 12.358], [14.359, 3.099, 2.431], [6.598, 3.679, 3.086], [4.532, 8.486, 2.22], [5.112, 11.922, 3.902], [11.887, 9.785, 8.588], [6.233, 5.488, 11.505], [13.15, 0.348, 14.177], [9.987, 0.466, 12.101], [1.726, 13.438, 9.615], [4.228, 4.781, 0.262], [0.849, 4.437, 13.727], [11.66, 5.966, 14.384], [7.607, 13.987, 1.91], [1.712, 12.564, 6.107], [3.546, 2.094, 3.203], [5.246, 12.386, 7.519], [9.961, 4.554, 3.799], [12.017, 9.738, 13.443], [7.661, 14.444, 9.002], [2.78, 6.7, 11.714], [13.195, 6.201, 3.669], [3.282, 3.09, 11.279], [14.072, 6.748, 7.529], [10.545, 7.216, 6.265], [9.511, 3.947, 11.941], [9.726, 7.58, 11.941], [7.403, 7.14, 4.308], [1.179, 14.149, 3.027], [1.16, 9.706, 8.272], [5.138, 12.368, 11.167], [10.479, 8.355, 2.86], [12.57, 3.764, 6.332], [2.523, 0.854, 14.449], [4.826, 8.935, 5.911], [8.503, 12.146, 13.112], [11.024, 5.053, 9.175], [4.434, 9.353, 9.362], [7.857, 9.974, 1.703], [0.604, 7.831, 0.333], [8.097, 10.812, 9.547], [14.321, 3.302, 9.608], [10.959, 12.185, 1.604], [13.429, 7.0, 11.216], [4.74, 11.649, 0.066], [9.091, 12.07, 4.889]], "Si": [[12.315, 3.263, 8.547], [2.955, 4.725, 12.868], [11.038, 6.592, 4.102], [11.846, 7.571, 12.76], [6.093, 0.014, 7.306], [6.593, 9.14, 10.086], [5.146, 7.48, 4.193], [7.846, 4.908, 4.535], [0.242, 14.081, 5.112], [6.576, 12.474, 9.384], [12.0, 5.788, 7.24], [9.642, 5.75, 13.324], [1.313, 1.888, 3.642], [13.636, 8.97, 7.422]], "Te": [[4.173, 1.556, 7.838], [12.578, 12.475, 11.071], [13.368, 10.005, 5.1], [6.436, 1.888, 13.074], [12.314, 13.682, 5.463], [10.683, 2.625, 1.141], [0.0, 11.867, 1.1], [2.027, 10.452, 2.362], [3.745, 5.443, 8.142], [13.582, 2.247, 11.908], [1.542, 10.289, 11.968], [7.699, 4.074, 6.943]]}}, "structure_relaxed_by_dft": {"cubic_cell_side_angstrom": 14.537, "positions_angstrom": {"Ge": [[0.45, 11.787, 8.16], [6.353, 11.407, 12.974], [11.088, 2.502, 12.937], [5.167, 7.886, 7.954], [1.419, 9.999, 5.104], [12.237, 0.428, 10.538], [6.274, 4.533, 13.63], [10.422, 14.138, 3.385], [14.365, 9.86, 13.931], [4.504, 4.068, 4.493], [3.99, 0.94, 12.131], [0.958, 13.859, 13.752], [12.984, 1.036, 1.914], [12.385, 11.751, 8.351], [8.694, 12.488, 0.927], [0.746, 12.583, 11.576], [12.665, 8.597, 2.841], [5.752, 10.685, 2.02], [5.687, 3.574, 10.479], [7.182, 13.301, 4.062], [5.107, 3.875, 6.895], [0.59, 6.59, 13.023]], "Se": [[7.945, 5.596, 0.444], [3.391, 6.146, 4.18], [0.702, 1.415, 5.92], [7.383, 7.67, 8.855], [6.707, 0.776, 5.284], [11.961, 0.709, 8.195], [6.617, 9.093, 12.457], [14.33, 3.047, 2.548], [6.476, 3.907, 3.18], [4.751, 8.516, 2.242], [5.195, 11.985, 3.925], [12.208, 9.377, 9.083], [6.189, 5.721, 11.632], [13.444, 0.498, 13.988], [10.202, 0.668, 11.696], [1.767, 13.28, 9.573], [4.248, 4.665, 0.33], [0.846, 4.403, 13.918], [11.561, 6.043, 0.03], [7.46, 14.289, 1.893], [1.658, 12.405, 6.092], [3.496, 2.239, 3.4], [5.141, 12.614, 7.628], [9.85, 4.584, 3.769], [12.023, 9.762, 13.511], [7.504, 0.192, 9.101], [2.725, 6.803, 12.001], [13.086, 6.266, 3.614], [3.218, 3.282, 11.301], [14.232, 6.436, 7.73], [10.655, 7.019, 6.507], [9.483, 3.972, 12.026], [9.747, 7.57, 11.975], [7.258, 7.141, 4.989], [1.388, 14.21, 2.976], [1.329, 9.515, 8.2], [5.039, 12.516, 11.291], [10.231, 8.394, 3.23], [12.742, 3.68, 6.054], [2.831, 0.609, 14.337], [4.772, 9.187, 5.978], [8.398, 12.61, 13.114], [11.27, 4.46, 9.128], [4.453, 9.548, 9.519], [8.006, 10.297, 1.585], [0.44, 7.855, 0.496], [8.056, 11.132, 9.629], [0.159, 3.026, 9.22], [10.965, 12.645, 1.414], [13.446, 6.917, 11.409], [4.697, 11.66, 0.127], [9.168, 12.33, 4.738]], "Si": [[12.66, 2.89, 8.197], [2.926, 4.76, 13.033], [10.959, 6.549, 4.258], [11.825, 7.58, 12.881], [5.986, 0.172, 7.351], [6.637, 9.384, 10.188], [5.121, 7.645, 4.328], [7.811, 4.925, 4.698], [0.268, 13.927, 4.954], [6.466, 12.728, 9.498], [12.159, 5.52, 7.293], [9.6, 5.776, 13.415], [1.277, 1.855, 3.733], [13.794, 8.653, 7.656]], "Te": [[4.039, 1.703, 7.854], [12.668, 12.434, 11.08], [13.272, 9.794, 5.439], [6.466, 1.988, 12.839], [12.457, 13.217, 5.057], [10.873, 2.446, 0.957], [14.519, 11.95, 1.021], [1.908, 10.544, 2.462], [3.85, 5.656, 8.345], [13.888, 2.231, 11.584], [1.549, 10.178, 12.033], [7.694, 3.94, 7.054]]}}, "run_times": ["melt and quench on a learned NEP in LAMMPS, and an anneal on PET-MAD-S 1.6, 6 runs (100 atoms): 958 to 1,168 s each on 4 vCPUs (AMD EPYC).", "r²SCAN+rVV10 relaxation in VASP, 6 runs (100 atoms): 623 to 1,052 s each on 16 vCPUs (AMD EPYC, Intel Xeon).", "r²SCAN response to a field in VASP, 4 runs (100 atoms): 1,238 to 2,096 s each on 16 vCPUs (AMD EPYC, Intel Xeon).", "r²SCAN+rVV10 force constants in VASP, 4 runs (100 atoms): 446 to 753 s each on 16 vCPUs (AMD EPYC, Intel Xeon).", "r²SCAN+rVV10 elastic constants in VASP, 6 runs (100 atoms): 613 to 1,453 s each on 16 vCPUs (AMD EPYC, Intel Xeon).", "HSE06 levels in VASP, 4 runs (100 atoms): 160 to 297 s each on 16 vCPUs (AMD EPYC, Intel Xeon).", "r²SCAN optical spectrum in VASP, 4 runs (100 atoms): 328 to 536 s each on 16 vCPUs (Intel Xeon)."]}